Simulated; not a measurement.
{"formula": "SiAs2", "space_group": "C2/m", "property": "one free layer's structure and bands, and the energy to peel it off the crystal", "method": {"name": "r²SCAN+rVV10, with HSE06 for the gap that is marked so", "program": "dft", "known_error": "In our tests its exfoliation energies lay within the wide scatter of measurements for three crystals and 35% under the one measurement for a fourth, the gaps of 11 monolayers were on average a fifth narrower than tunnelling spectra give on a substrate (which itself narrows them), and the ionisation energies of three dichalcogenides were within 0.15 eV of the usual values on a substrate, so that with the narrow gaps their affinities came out 0.4 to 0.6 eV too large, while wide-gap BN's ionisation energy was 1.5 eV too small. Those tests were all without HSE06."}, "notes": ["X lies along the layer's a, and Y along its b.", "The layer's values leave out spin–orbit coupling.", "The layer was relaxed with about 14 Å of vacuum between its images, keeping its symmetry, and wasn't tested for distortions or unstable vibrations. Its cell is converged to about 0.3% by its stress, with any steps made between relaxations in fixed cells.", "The space group and the ground state are the bulk crystal's, as are the sizes of the errors in the later notes, though their warnings about the method hold for the layer too."], "caution": "Some of these results are doubtful; see the notes after them.", "values": {"exfoliation_energy_meV_per_Å2": 18.4, "exfoliation_energy_meV_per_atom": 77, "layer_band_gap_eV": 1.35, "layer_gap_is_direct": false, "layer_least_direct_gap_eV": 1.51, "layer_valence_top_at": "Y", "layer_conduction_bottom_at": "Γ", "layer_band_gap_hse06_eV": 1.72, "layer_ionisation_energy_eV": 5.48, "layer_electron_affinity_eV": 4.14, "layer_magnetic_order": "none", "layer_thickness_between_outermost_nuclei_Å": 3.32, "layer_strain_when_freed_percent": {"least": -0.9, "greatest": 0.9}, "layer_spacing_in_the_crystal_Å": 5.64, "shortest_contact_between_layers_Å": 3.47}, "structure": {"free_layer": {"layer_group_in_its_standard_setting": "p2_1/m11", "cell": {"a": 3.614, "b": 6.978, "gamma": 90.0}, "columns": ["element", "x", "y", "height_Å"], "atoms": [["Si", 0.25, 0.856, -0.577], ["Si", 0.75, 0.144, 0.577], ["As", 0.75, 0.014, -1.66], ["As", 0.25, 0.5179, -0.841], ["As", 0.75, 0.4821, 0.841], ["As", 0.25, 0.986, 1.66]], "relaxed_in": "r²SCAN+rVV10"}, "bulk_crystal": {"cell": {"a": 12.153, "b": 3.645, "c": 6.917, "beta": 111.79}, "sites": [["Si", "4i", 0.1951, 0, 0.1123], ["As", "4i", 0.1743, 0, 0.4405], ["As", "4i", 0.3943, 0, 0.1137]], "relaxed_in": "r²SCAN+rVV10", "starting_structure": "a calculated one from the Alexandria database"}}, "ground_state": {"method": "r²SCAN+rVV10", "program": "dft", "energy_above_hull_meV_per_atom": 87, "magnetic_order": "none"}, "notes_on_the_results": {"notes": ["Where the edges lie is less sure than the gap, since other valleys may come close.", "In HSE06, by the DFT code, at the same positions and without spin–orbit coupling, the layer's gap is 1.72 eV, indirect by 0.18 eV. The crystal's gap in HSE06 is 0.89 eV.", "The shortest contact between the crystal's layers is As–As, which may be partly a chemical bond, unlike those in the van der Waals crystals of our tests.", "The remaining notes are on the crystal's structure and ground state.", "The crystal lies 87 meV per atom above another structure of this formula, one from the Materials Project in space group Pbam.", "At its size, the gap in r²SCAN+rVV10 is typically 20 to 40% too narrow, by our tests, and can be under half the real one."]}, "run_times": {"this_property": ["r²SCAN+rVV10 single point, 14 runs (6 atoms): from 15 s to 57 s (both of those: 315 k-points) on 4 vCPUs, summing to 7.8 min.", "r²SCAN+rVV10 single point (6 atoms, 315 k-points): 5 s on 16 vCPUs (AMD EPYC).", "r²SCAN+rVV10 relaxation in a fixed cell, 4 runs (6 atoms, 45 k-points, cell with vacuum): from 7 s to 9 s (both of those: 6 steps) on 16 vCPUs (AMD EPYC), summing to 34 s.", "r²SCAN+rVV10 single point with band energies (6 atoms, 28 k-points, bands at 51 k-points, cell with vacuum): 6 s on 16 vCPUs (AMD EPYC).", "r²SCAN+rVV10 single point with band energies, 4 runs (6 atoms, 28 k-points, cell with vacuum): from 28 s (bands at 10 k-points) to 38 s (bands at 16 k-points) on 4 vCPUs (Intel Xeon), summing to 2.2 min.", "HSE06 single point with band energies (6 atoms, 32 k-points, bands at 4 k-points, cell with vacuum): 15 s on 32 vCPUs (Intel Xeon).", "HSE06 single point with band energies (6 atoms, 108 k-points, bands at 8 k-points): 16 s on 16 vCPUs (AMD EPYC).", "Together these used 64 vCPU-minutes."]}}